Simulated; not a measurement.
{"formula": "LaAgSe2", "space_group": "Cc", "property": "refractive index and optical absorption", "method": {"name": "r²SCAN+rVV10 by independent particles, moved to HSE06's gap, without excitons, local fields, phonons or spin–orbit coupling", "program": "dft", "known_error": "In our tests on 54 crystals with direct gaps over 1.2 eV, it missed the refractive index measured below the gap by 3% on average, while Abbe numbers were about a quarter too high, and absorption near the edge was often only half the measured."}, "notes": ["r²SCAN+rVV10 misplaces the f levels of La, so the transitions from or to them are unreliable.", "The onsets share the error of HSE06's gap. In our tests on 80 compounds of Cu or Ag, HSE06 missed the measured gap by 0.35 eV on average, and was usually too narrow.", "The remaining notes are on the crystal's structure and ground state.", "r²SCAN+rVV10 puts Cu's and Ag's filled d levels too high, so such a compound's gap is typically 0.6 to 1.1 eV too narrow, and can close."], "caution": "The crystal's structure or ground state is in some doubt; see the notes after the results.", "values": {"refractive_index_at_long_wavelengths": 2.65, "electronic_permittivity": 7.03, "refractive_index_at_589_nm": 2.92, "refractive_index_at_589_nm_by_polarisation": {"at 53° from a": 2.84, "at 19° from c": 2.95, "along b": 2.96}, "birefringence_at_long_wavelengths": 0.09, "birefringence_at_589_nm": 0.125, "abbe_number": null, "onset_of_direct_absorption_at_1_per_μm_eV": 2.73, "onset_above_band_gap_eV": 0.71, "onset_of_direct_absorption_at_10_per_μm_eV": 3.12, "direct_absorption_at_589_nm_per_μm": 0, "efficiency_of_an_ideal_solar_cell_0.5_μm_thick_by_direct_absorption_percent": 5.7}, "structure": {"cell": {"a": 8.464, "b": 8.296, "c": 7.545, "beta": 123.3}, "sites": [["Ag", "4a", 0, 0.1503, 0], ["La", "4a", 0.1309, 0.3711, 0.6049], ["Se", "4a", 0.3656, 0.3759, 0.083], ["Se", "4a", 0.3828, 0.1099, 0.6328]], "relaxed_in": "r²SCAN+rVV10", "starting_structure": "a calculated one from the Alexandria database"}, "ground_state": {"method": "r²SCAN+rVV10", "program": "dft", "energy_above_hull_meV_per_atom": 103, "magnetic_order": "none"}, "notes_on_the_results": {"notes": ["Every transition is moved up by 0.50 eV, which makes the least direct gap 2.67 eV, as in HSE06. The band gap in HSE06 is 2.01 eV, and without phonons nothing is absorbed between the two.", "The transition across r²SCAN+rVV10's least direct gap, at Γ, is allowed: its Kane energy 2|p|²/m is 3.05 eV, as a mean over polarisations.", "Some polarisation reaches 1 per μm at 2.67 eV, and at 2.97 eV all of them do, a spread of 0.30 eV. The first polarisation lies perpendicular to the ab plane and the last along a, 90° apart.", "Up to 10 eV, the mean ε₂, smoothed by 0.1 eV, has peaks of 11 at 3.8 eV and 7.5 at 7.0 eV.", "The mean index rises by 0.2832 from 656 to 486 nm, for an Abbe number of 6.8, which doesn't count, since the crystal absorbs at or near those wavelengths.", "Sunlight (AM1.5G) offers 14.3 mA/cm² above the band gap of 2.01 eV, of which a film 500 nm thick on a mirror, with no reflection at its front, absorbs 3.7 by direct transitions. With only the radiative loss of a perfect absorber with that gap, a film's efficiency would be 5.7%. With so indirect a gap a real film also absorbs with a phonon's help, as silicon does, and could be far more efficient.", "The remaining notes are on the crystal's structure and ground state.", "The crystal's relaxation moved far from the starting structure.", "Another structure of this formula, one built by analogy with a form of LaCuSe₂, in space group P2_1/c, lies 102 meV per atom below the crystal."]}, "run_times": {"this_property": ["HSE06 single point with band energies (8 atoms, 45 k-points, bands at 6 k-points): 29 s on 16 vCPUs (AMD EPYC).", "r²SCAN+rVV10 single point with independent-particle optics (8 atoms, 75 k-points, 126 bands, k·p interpolation between the k-points): 57 s on 4 vCPUs (AMD EPYC).", "r²SCAN+rVV10 single point with independent-particle optics (8 atoms, 75 k-points, 1 k-point for the optics, 40 empty bands): 37 s on 4 vCPUs (AMD EPYC).", "Together these used 14 vCPU-minutes."]}}